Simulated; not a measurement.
{"formula": "Sr3Pd7Sb2", "space_group": "P2/m", "property": "optical response and colour of a metal", "method": {"name": "r²SCAN", "program": "dft", "known_error": "In our tests on 21 metals, its reflectance near 633 nm missed the measured one by 4 percentage points in the median, but by 19 to 28 in copper, TiN and AuAl₂, and in an earlier test by 38 in VN."}, "notes": ["The spectrum is that of independent particles, without local fields or spin–orbit coupling. The free electrons' damping isn't calculated, but taken as 0.1 eV. The transitions between bands are smeared by 0.1 eV, and their lifetimes, which would smooth peaks and dips, are left out.", "A reflectance is a flat surface's at normal incidence, and the colour is that of its mirror reflection in daylight. They and ε are means over polarisations. The film is free-standing and has that mean ε, and the sunlight is AM1.5G. The sphere is far smaller than the wavelength, and a value for a range is a mean over photon energy.", "The lowest plasmon is taken as the first energy at which ε₁ rises through zero with an ε₂ under 2, or under 5 if that zero is sharp. The strongest peak of energy loss can lie far higher. Over 8 eV ε₁ often grazes zero, so the plasmon can be many eV wide, and another zero could have counted. Its energy hasn't been tested against measurement."], "structure": {"cell": {"a": 5.115, "b": 4.485, "c": 11.907, "beta": 96.53}, "sites": [["Sr", "1a", 0, 0, 0], ["Sr", "2m", 0.2211, 0, 0.3642], ["Pd", "1e", 0.5, 0.5, 0], ["Pd", "2m", 0.4639, 0, 0.8556], ["Pd", "2n", 0.2123, 0.5, 0.1806], ["Pd", "2n", 0.2705, 0.5, 0.5518], ["Sb", "2n", 0.2637, 0.5, 0.7716]], "relaxed_in": "r²SCAN", "starting_structure": "a calculated one from the Alexandria database"}, "values": {"unscreened_plasma_energy_of_free_electrons_eV": 3.23, "least_unscreened_plasma_energy_over_polarisations_eV": 2.54, "polarisation_of_plasmon_and_onset": "in the direction in which the crystal conducts best", "lowest_plasmon_eV": 10.1, "interband_onset_eV": null, "reflectance_percent": {"450 nm": 49, "550 nm": 49, "633 nm": 48, "650 nm": 48}, "permittivity_at_633_nm": {"ε1": 0.15, "ε2": 14}, "interband_ε2": {"0.5 eV": 46, "0.75 eV": 33, "1 eV": 24, "1.25 eV": 23, "1.5 eV": 16, "2 eV": 14, "3 eV": 8.9, "5 eV": 4.2}, "colour_CIELAB": {"L*": 75, "a*": 0, "b*": 0, "C*": 0}, "sunlight_absorbed_by_an_opaque_piece_percent": 46, "daylight_through_a_10_nm_film_percent": 33, "width_of_hyperbolic_range_eV": 0.0, "absorption_of_a_small_sphere_in_water_um2_per_um3": {"400 to 700 nm": 22, "700 to 1350 nm": 7.7}, "mean_interband_ε2_from_800_to_2500_nm": 27}, "ground_state": {"method": "r²SCAN", "program": "dft", "energy_above_hull_meV_per_atom": 65, "magnetic_order": "none"}, "notes_on_the_results": {"notes": ["The free electrons' plasma energy is 3.23 eV (3.6 at 4° from c, 3.5 along b and 2.5 nearly perpendicular to the bc plane). The plasmon is given for light polarised in the direction in which the crystal conducts best. That polarisation's ε₁ first rises through zero at 5.91 eV, but with an ε₂ of 3.2 that is too damped to count as a plasmon. With such a loss a zero counts only if its width is under a fifth of its energy, and this one's width is more than that energy. The lowest zero that is sharp, or has little loss, is the plasmon at 10.10 eV.", "For light polarised in the direction in which the crystal conducts best, the ε₂ of the transitions between bands is already over 1 at 0.3 eV, the lowest energy that is looked at, so no onset is given. A clear window, in which it stays under 1 just above the plasmon, is looked for only where the plasmon lies under 5 eV.", "At 633 nm, by axis, ε is −3.3 + 14i nearly perpendicular to the ab plane, 0.21 + 17i at 5° from a and 3.6 + 11i along b. Depending on the polarisation, the reflectance runs from 40 to 53%, a contrast of 13 points.", "The absorption of a small sphere of it in water has no strong, clear peak between 0.5 and 5 eV, but rises to 81 μm² per μm³ by 5 eV. The sphere's plasmon needs ε₁ near −3.5 and a small ε₂.", "From 0.45 eV to 2.63 eV, ε₁ is negative for one polarisation and positive for another, and that is the widest of several such stretches. But to count as hyperbolic it has to be larger in size than ε₂ in both, and no such range is 0.05 eV wide. Within that stretch it comes nearest at 2.20 eV, where ε is −4.9 + 13i at 30° from c and 4.7 + 13i along b."]}, "run_times": {"this_property": ["r²SCAN single point with independent-particle optics (12 atoms, 210 k-points, 105-point k-mesh for the optics, 222 bands, k·p interpolation between the k-points): 1.8 min on 16 vCPUs (Intel Xeon)."]}}